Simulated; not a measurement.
{"formula": "Rb2TiSe2S", "space_group": "P-1", "property": "band gap under pressure", "method": {"name": "r²SCAN+rVV10, from cells of slightly less and more volume with the shape and atoms relaxed, at 0 K", "program": "dft", "known_error": "In our tests of r²SCAN on nine mostly stiff crystals without moments, the gap's dE/d ln V was on average 1.0 eV from the measured one and its dE/dP 7 meV per GPa, though a soft crystal's error per GPa can be many times that."}, "notes": ["The remaining notes are on the crystal's structure and ground state.", "The gap in r²SCAN+rVV10 is typically 20 to 30% too narrow, by our tests."], "caution": "Some of these results are doubtful; see the notes after them.", "structure": {"cell": {"a": 7.03, "b": 7.605, "c": 8.736, "alpha": 73.78, "beta": 70.19, "gamma": 66.96}, "sites": [["Rb", "2i", 0.0848, 0.1913, 0.1473], ["Rb", "2i", 0.3477, 0.5508, 0.3118], ["Ti", "2i", 0.3727, 0.0542, 0.677], ["Se", "2i", 0.1625, 0.3682, 0.7272], ["Se", "2i", 0.3832, 0.8237, 0.9166], ["S", "2i", 0.2882, 0.9499, 0.4888]], "relaxed_in": "r²SCAN+rVV10", "starting_structure": "a calculated one from the Open Quantum Materials Database"}, "values": {"gap_slope_with_pressure_meV_per_GPa": -34.8, "gap_slope_with_log_volume_eV": 0.62, "least_direct_gap_slope_with_log_volume_eV": 0.57, "hydrostatic_bulk_modulus_GPa": 17.7}, "ground_state": {"method": "r²SCAN+rVV10", "program": "dft", "energy_above_hull_meV_per_atom": 22, "band_gap_eV": 1.47, "magnetic_order": "none"}, "notes_on_the_results": {"notes": ["With 2% less and more volume (steps of 0.02 in ln V), and the shape and atoms relaxed, the pressure changes by +0.37 and −0.33 GPa, which is a bulk modulus of 17.7 GPa. Each 1% of volume changes a by 0.38%, b by 0.42% and c by 0.29%, and the angles too.", "The r²SCAN+rVV10 gap changes by −12 meV when squeezed and by +12 meV when stretched, so dE/d ln V is 0.62 eV and dE/dP is −34.8 meV per GPa.", "The least direct gap changes by −11 meV when squeezed and by +11 meV when stretched, so its dE/d ln V is 0.57 eV and its dE/dP is −32.0 meV per GPa.", "A slope of under 1 eV in the volume is within the method's error, so even its sign is unsure."]}, "run_times": {"this_property": ["r²SCAN+rVV10 relaxation in a fixed cell, 11 runs (12 atoms, 120 k-points): from 19 s (1 step) to 83 s (5 steps) on 16 vCPUs (Intel Xeon), summing to 8.8 min.", "r²SCAN+rVV10 single point with band energies, 3 runs (12 atoms, 36 k-points): from 10 s to 20 s (both of those: bands at 55 k-points) on 16 vCPUs (Intel Xeon), summing to 44 s.", "Together these used 2.5 vCPU-hours."]}}